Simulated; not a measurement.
{"formula": "PuOF2", "space_group": "C2/c", "property": "Bader charges", "method": {"name": "r²SCAN+U (U = 1 eV on Pu), with Bader's analysis of the density", "program": "our DFT code", "known_error": "In our tests on over 100 crystals, our DFT code's and VASP's mean charges of an element differed by 0.01 e in the median, and by about 0.3 e at most, in perchlorates, where our DFT code's match a calculation with all the electrons."}, "notes": ["A Bader charge is not an oxidation state: in a salt it's usually smaller, and in an alloy it also counts how the atoms share the space.", "Our own script averages the atoms' charges, and gives any maximum of the density on a bond between two like atoms of a non-metal or metalloid to those atoms.", "The values leave out spin–orbit coupling.", "The remaining notes are on the crystal's structure and ground state.", "r²SCAN+U can choose the wrong magnetic order, or give one to a crystal that really has none."], "caution": "The crystal's structure or ground state is in some doubt; see the notes after the results.", "values": {"mean_charges_e": {"Pu": 2.65, "O": -1.19, "F": -0.73}, "mean_basin_volumes_Å3": {"Pu": 16.2, "O": 15.2, "F": 16.6}}, "structure": {"cell": {"a": 7.131, "b": 9.203, "c": 4.262, "beta": 111.79}, "sites": [["Pu", "4e", 0, 0.1559, 0.25], ["O", "4e", 0, 0.9127, 0.25], ["F", "8f", 0.1623, 0.3568, 0.5635]], "relaxed_in": "r²SCAN+U (U = 1 eV on Pu)", "starting_structure": "a calculated one from the Alexandria database"}, "ground_state": {"method": "r²SCAN+U", "program": "our DFT code", "energy_above_hull_meV_per_atom": 93, "magnetic_order": "ferromagnetic", "kind_of_order_is_decided_in_this_method": false}, "notes_on_the_results": {"notes": ["The remaining notes are on the crystal's structure and ground state.", "The ground state's moments on plutonium are the spins alone, without the orbital moments that spin–orbit coupling brings. The real moments on plutonium, and their order, may be quite different, or they may vanish.", "The magnetic order is undecided, since the lowest states are too close to rank with confidence.", "The gap depends on the order: in r²SCAN+U and on the same k-points, another state, with opposed spins and no net moment, has a gap that is 0.12 eV wider."]}, "run_times": {"this_property": ["Our DFT code, r²SCAN+U single point with Bader charges (8 atoms, 336 k-points, spin-polarised): 39 s on 16 vCPUs (Intel Xeon)."]}}